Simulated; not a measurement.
{"material": "amorphous Si₅₅Sr₂₄Na₂₁ oxide", "family": "silicate glasses and oxynitrides", "design": {"base": "Si", "second": "Na", "second_percent": 21, "third": "Sr", "third_percent": 24, "fourth": null, "fourth_percent": 0, "nitrogen": 0}, "nominal_atomic_percent": {"Na": 8.59, "O": 59.1, "Si": 22.49, "Sr": 9.82}, "method": "One cell of this glass, which learned potentials quenched from the melt and DFT then relaxed. One cell's values scatter about the glass's. Springs kept the hot anions from pairing. So fast a quench leaves more disorder than a real glass has, and the composition may really crystallise or unmix. VASP then calculated the cells in r²SCAN+rVV10 at one k-point, without spin. A cell counts as relaxed if no force is over 0.15 eV/Å. A learned potential proposes how the ions follow a strain or a field, and directions in which it slides are pinned. That can leave one cell's modulus a fifth too high. The moduli are Voigt's averages, an upper bound. Neighbours are counted within 1.32 times the cation's usual distance to its three nearest anions, and their means are over the cations. The mean bond length averages each kind of bond's median. The formation energy is from the elements' crystals and molecules, whose runs had their own cutoff and k-meshes, with no correction. The electrons' responses are plain r²SCAN's. The spectrum is of independent electrons on a finer mesh, with the empty bands raised by HSE06's shift. Tauc's line is fitted where α is 30,000 to 200,000 per cm, and no gap is given where it ends well below the cells' lowest transitions. The index is at 633 nm, from ε∞ in a finite field, with that spectrum's dispersion.", "check_against_measurements": {"summary": "Against measurements on dense films and bulk glasses of oxides and oxynitrides, this method's mean error, and its root-mean-square error in a change, were: density 1% low and 5% (45 cases); Young's modulus 18% low and 21% (29 cases); index 1% high and 3% (34 cases); dielectric constant κ 3% low and 37% (76 cases); Tauc gap 13% low and 23% (31 cases, and 1 with no value). Over amorphous materials of all sorts, they were 1% high and 2% for 50 bond lengths, and 1% high and 13% for 53 coordination numbers. No formation energy or thermal conductivity was compared.", "properties": {"density": {"bar": "met", "least_change_taken_as_resolved": "12%"}, "Young's modulus": {"bar": "missed, with an error in a change of 21% (23% among films), against a bar of 11% and 64% for predicting no change", "least_change_taken_as_resolved": "26%"}, "refractive index": {"bar": "missed, with an error in a change of 4.1% among films, against a bar of 3.5% and 19% for predicting no change", "least_change_taken_as_resolved": "7%"}, "dielectric constant κ": {"bar": "missed, with an error in a change of 37% (45% among films), against a bar of 15% and 90% for predicting no change", "least_change_taken_as_resolved": "57%"}, "Tauc gap": {"bar": "missed, with an error in a change of 23%, against a bar of 9% and 39% for predicting no change", "least_change_taken_as_resolved": "26%"}, "mean bond length": {"bar": "missed, with an error in a change of 2.7% among films, against a bar of 2% and 22% for predicting no change", "least_change_taken_as_resolved": "4%"}, "mean coordination number": {"bar": "missed, with an error in a change of 13% (15% among films), against a bar of 10% and 69% for predicting no change", "least_change_taken_as_resolved": "17%"}}}, "atoms_in_the_cell": {"Na": 8, "O": 58, "Si": 22, "Sr": 10}, "density_g_per_cm3": 3.095, "youngs_modulus_gpa": 62.985, "mean_coordination": 4.9, "mean_bond_length_angstrom": 2.109, "formation_energy_ev_per_atom": -2.996, "bulk_modulus_gpa": 49.373, "shear_modulus_gpa": 24.462, "failures": [], "structure_from_the_learned_potential": {"cubic_cell_side_angstrom": 11.242, "positions_angstrom": {"Na": [[10.13, 9.676, 6.755], [3.093, 8.793, 0.111], [0.827, 5.719, 0.779], [6.852, 7.204, 6.855], [4.686, 0.521, 1.805], [3.26, 3.796, 9.894], [0.524, 4.491, 6.799], [3.532, 3.715, 2.161]], "O": [[0.989, 8.825, 2.778], [3.542, 1.425, 8.241], [3.444, 10.256, 9.399], [7.088, 4.731, 7.41], [0.152, 3.485, 4.686], [3.378, 0.902, 5.567], [7.776, 9.572, 4.654], [1.175, 8.022, 10.152], [4.801, 5.742, 8.049], [10.995, 10.048, 0.045], [8.239, 3.299, 5.483], [7.861, 9.137, 10.933], [0.57, 5.523, 3.085], [0.697, 5.685, 8.841], [10.728, 10.94, 3.244], [5.81, 10.593, 8.746], [7.501, 0.841, 3.994], [3.984, 1.357, 10.868], [8.124, 9.48, 8.226], [4.007, 10.049, 6.818], [10.007, 3.609, 2.569], [5.291, 10.71, 4.503], [11.025, 8.715, 5.029], [9.043, 3.112, 8.053], [2.383, 3.063, 6.478], [1.239, 0.804, 7.277], [5.532, 3.633, 9.316], [9.519, 8.669, 2.856], [2.82, 10.497, 1.815], [2.871, 6.076, 10.353], [3.356, 7.916, 2.735], [5.518, 5.197, 1.194], [7.901, 0.859, 8.782], [4.536, 7.298, 5.777], [2.549, 7.413, 7.975], [5.276, 8.578, 0.184], [10.266, 4.399, 0.057], [7.021, 8.803, 2.183], [10.535, 1.3, 9.107], [6.541, 10.983, 0.811], [9.694, 1.779, 0.754], [1.372, 3.044, 2.199], [9.909, 8.183, 9.614], [7.613, 7.04, 9.247], [9.58, 0.698, 6.764], [6.983, 4.562, 3.255], [1.633, 0.768, 9.906], [3.864, 4.21, 4.316], [7.838, 3.692, 0.86], [9.515, 5.31, 6.711], [2.847, 5.539, 6.424], [0.227, 10.06, 8.682], [7.624, 7.112, 4.133], [5.648, 2.666, 1.921], [4.894, 8.124, 8.267], [6.892, 11.154, 6.473], [2.793, 9.813, 4.441], [4.863, 3.615, 6.619]], "Si": [[3.466, 4.161, 5.85], [0.568, 0.404, 8.715], [5.591, 4.329, 7.904], [7.219, 10.828, 8.007], [9.283, 1.497, 8.088], [8.002, 8.482, 3.455], [6.902, 10.908, 4.854], [9.5, 3.36, 0.993], [2.646, 1.525, 6.875], [8.488, 4.094, 6.826], [6.514, 9.388, 0.689], [3.27, 0.637, 9.671], [3.916, 6.873, 7.194], [0.391, 3.905, 3.149], [8.286, 8.435, 9.535], [1.829, 6.709, 9.292], [11.21, 9.112, 10.036], [6.494, 4.062, 1.804], [4.521, 9.667, 8.305], [2.581, 9.311, 2.847], [3.882, 10.601, 5.319], [10.889, 9.358, 3.578]], "Sr": [[9.201, 5.344, 4.146], [1.724, 7.073, 4.618], [9.025, 10.845, 1.331], [5.378, 6.441, 10.388], [9.836, 1.62, 4.56], [5.293, 6.581, 3.426], [0.926, 0.806, 1.217], [6.417, 1.87, 10.785], [9.647, 5.501, 9.313], [6.053, 2.752, 4.485]]}}, "structure_relaxed_by_dft": {"cubic_cell_side_angstrom": 11.182, "positions_angstrom": {"Na": [[10.055, 9.6, 6.735], [3.055, 8.713, 0.122], [0.892, 5.665, 0.747], [6.831, 7.182, 6.728], [4.637, 0.538, 1.805], [3.305, 3.726, 9.817], [0.529, 4.489, 6.769], [3.55, 3.705, 2.09]], "O": [[0.971, 8.754, 2.753], [3.532, 1.422, 8.204], [3.406, 10.196, 9.385], [7.051, 4.751, 7.3], [0.198, 3.478, 4.672], [3.354, 0.9, 5.518], [7.756, 9.528, 4.663], [1.161, 7.965, 10.12], [4.756, 5.699, 8.006], [10.917, 9.995, 0.07], [8.228, 3.293, 5.418], [7.801, 9.08, 10.881], [0.57, 5.513, 3.048], [0.668, 5.657, 8.762], [10.649, 10.851, 3.249], [5.764, 10.55, 8.727], [7.469, 0.836, 3.946], [3.975, 1.382, 10.827], [8.057, 9.426, 8.169], [3.957, 10.003, 6.803], [9.969, 3.575, 2.567], [5.261, 10.626, 4.472], [10.97, 8.623, 5.027], [8.978, 3.123, 7.997], [2.364, 3.059, 6.448], [1.228, 0.797, 7.239], [5.577, 3.609, 9.254], [9.453, 8.559, 2.866], [2.794, 10.442, 1.792], [2.852, 6.014, 10.281], [3.338, 7.856, 2.69], [5.464, 5.157, 1.186], [7.857, 0.866, 8.755], [4.517, 7.298, 5.74], [2.523, 7.399, 7.927], [5.221, 8.512, 0.178], [10.264, 4.373, 0.065], [6.96, 8.725, 2.196], [10.478, 1.33, 9.069], [6.482, 10.916, 0.84], [9.615, 1.751, 0.757], [1.393, 3.037, 2.163], [9.842, 8.131, 9.563], [7.55, 6.981, 9.185], [9.516, 0.69, 6.73], [6.981, 4.561, 3.227], [1.62, 0.782, 9.872], [3.841, 4.202, 4.262], [7.821, 3.721, 0.824], [9.493, 5.319, 6.649], [2.836, 5.53, 6.375], [0.213, 10.007, 8.648], [7.541, 7.065, 4.202], [5.661, 2.64, 1.919], [4.869, 8.073, 8.232], [6.821, 11.147, 6.443], [2.763, 9.739, 4.416], [4.841, 3.591, 6.563]], "Si": [[3.444, 4.147, 5.801], [0.558, 0.41, 8.681], [5.582, 4.313, 7.841], [7.165, 10.787, 7.969], [9.226, 1.509, 8.048], [7.935, 8.412, 3.477], [6.865, 10.859, 4.83], [9.469, 3.341, 0.987], [2.633, 1.521, 6.838], [8.46, 4.107, 6.754], [6.454, 9.322, 0.699], [3.254, 0.642, 9.641], [3.903, 6.862, 7.164], [0.418, 3.892, 3.129], [8.221, 8.38, 9.477], [1.807, 6.667, 9.23], [11.139, 9.056, 10.0], [6.483, 4.05, 1.783], [4.482, 9.616, 8.285], [2.557, 9.248, 2.819], [3.851, 10.53, 5.293], [10.822, 9.267, 3.573]], "Sr": [[9.191, 5.358, 4.095], [1.727, 7.033, 4.611], [8.952, 10.773, 1.368], [5.351, 6.386, 10.328], [9.807, 1.616, 4.523], [5.243, 6.523, 3.412], [0.912, 0.802, 1.219], [6.412, 1.845, 10.749], [9.577, 5.458, 9.276], [6.047, 2.748, 4.449]]}}, "run_times": ["melt and quench on the learned potential PET-MAD-S 1.6 (with VASP's single points, to correct its pressure), 6 runs (96 to 104 atoms): 6,501 to 10,949 s each on 4 vCPUs (AMD EPYC).", "r²SCAN+rVV10 relaxation in VASP, 6 runs (96 to 104 atoms): 734 to 2,875 s each on 16 vCPUs (AMD EPYC, Intel Xeon).", "r²SCAN response to a field in VASP, 4 runs (96 to 104 atoms): 829 to 2,419 s each on 16 vCPUs (AMD EPYC, Intel Xeon).", "r²SCAN+rVV10 force constants in VASP, 4 runs (96 to 104 atoms): 996 to 1,432 s each on 16 vCPUs (AMD EPYC, Intel Xeon).", "r²SCAN+rVV10 elastic constants in VASP, with no result: 1,928 s on 16 vCPUs (AMD EPYC).", "HSE06 levels in VASP, 4 runs (96 to 104 atoms): 156 to 210 s each on 16 vCPUs (AMD EPYC, Intel Xeon).", "r²SCAN optical spectrum in VASP, 4 runs (96 to 104 atoms): 607 to 1,099 s each on 16 vCPUs (AMD EPYC, Intel Xeon).", "r²SCAN+rVV10 elastic constants in VASP, 5 runs (96 to 104 atoms): 1,445 to 2,064 s each on 16 vCPUs (AMD EPYC, Intel Xeon).", "r²SCAN response to a field in VASP (again, by damped steps, as the Born charges had missed their sum rule) (98 atoms): 1,410 s on 16 vCPUs (Intel Xeon)."]}